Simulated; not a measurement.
{"formula": "TiTaSn", "space_group": "I4/mmm", "property": "Mössbauer parameters", "of": {"nucleus": "119Sn"}, "method": {"name": "r²SCAN", "program": "dft", "known_error": "In our tests its isomer shifts missed 27 measured ones by 0.12 mm/s on average, and its splittings were typically a quarter off, and too large for tin(II)."}, "notes": ["The parameters are for atoms at rest. Velocities are for the γ ray of 23.87 keV. The splitting has the sign of eQVzz, for the excited level's tabulated quadrupole moment Q of −132 mb (Stone, IAEA, INDC(NDS)-0833, 2021).", "The isomer shift is against CaSnO₃ or SnO₂, from the density at the nucleus by a straight line that is fitted to the measured shifts of 27 sites. How well it ranks similar crystals hasn't been tested.", "Spin–orbit coupling is left out, which can move the gradients at and beside Ta and Sn. In our tests it moved some heavy elements' by next to nothing, and Bi's in Bi₂Se₃ by over half."], "structure": {"cell": {"a": 3.986, "c": 14.712}, "sites": [["Ti", "4e", 0, 0, 0.1612], ["Ta", "4c", 0, 0.5, 0], ["Sn", "4e", 0, 0, 0.3522]], "relaxed_in": "r²SCAN", "starting_structure": "a calculated one from the Alexandria database"}, "values": {"sites": {"Sn": {"isomer_shift_mm_per_s": 1.67, "quadrupole_splitting_mm_per_s": 0.4, "Vzz_1e21_V_per_m2": -4.84, "asymmetry": 0, "Vzz_axis": "along c (towards a neighbouring Ti)"}}}, "ground_state": {"method": "r²SCAN", "program": "dft", "energy_above_hull_meV_per_atom": 44, "magnetic_order": "none"}, "notes_on_the_results": {"notes": ["By Löwdin's projections, Sn's valence shell holds 1.37 s and 3.22 p electrons, of which the p orbital along the axis of Vzz holds 1.13 electrons, and the two across it 1.05 each on average. These counts move charge from anions to cations, so they compare only between sites with like neighbours, and to about 0.03 electron. In our tests an imbalance of under 0.2 electron followed the gradient poorly. In a few test crystals an s electron was worth about +3.6 mm/s of shift, and a p electron −0.4."]}, "run_times": {"this_property": ["r²SCAN single point with electric field gradients (6 atoms, 3,456 k-points): 7 s on 16 vCPUs (AMD EPYC).", "r²SCAN single point with electric field gradients (6 atoms, 1,728 k-points): 21 s on 4 vCPUs (AMD EPYC).", "r²SCAN single point (6 atoms, 800 k-points): 11 s on 4 vCPUs (AMD EPYC).", "Together these used 4.0 vCPU-minutes."]}}